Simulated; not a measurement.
{"formula": "Al2GeO4F2", "space_group": "Pnma", "property": "relaxed structure and formation energy", "method": {"name": "r²SCAN", "program": "dft", "known_error": "On oxides and halides in our tests, it missed measured formation enthalpies by 0.07 eV per atom and volumes by 1% on average. Its competing phases and elements may have used any of our builds. Put on one zero, their energies agreed within 0.13 meV per atom in nine of ten, but about one magnetic run in fifty ended in another state."}, "notes": ["A learned potential took the relaxation's first steps, and DFT finished it. No distortion of lower symmetry was looked for, except any that an order of spins or orbitals brings, so the crystal may be unstable against one.", "The hull is built from a list of measured and predicted phases of these elements, in the same method. Most of those were relaxed by a learned potential and then loosely by DFT, which in a few left the potential's cell as it was.", "A label such as O1 counts that element's sites, in the structure's order.", "The formation energy is relative to fcc Al, diamond Ge, O₂ molecules and F₂ molecules.", "Our list of phases has no other structure of this formula, so none was compared.", "The gap in r²SCAN is typically 20 to 30% too narrow, by our tests."], "values": {"formation_energy_eV_per_atom": -3.039, "energy_above_hull_meV_per_atom": 0, "cohesive_energy_eV_per_atom": 5.73, "band_gap_eV": 5.23, "gap_is_direct": true, "least_direct_gap_eV": 5.23, "density_g_per_cm3": 4.16, "volume_Å3_per_atom": 10.13, "magnetic_order": "none", "dimensions_of_bonding": 3, "is_polar": false, "nearest_neighbours_Å": {"Ge–O": 1.75, "Al–F": 1.82}, "neighbours": {"Al": "2 F at 1.82 and 1.83 Å and 4 O at 1.87 to 1.90 Å [AlF₂O₄ octahedron, angles 80 to 100°]", "Ge": "4 O (3 at 1.75 and 1 at 1.76 Å) [GeO₄ tetrahedron]", "O1": "1 Ge at 1.75 Å and 2 Al at 1.89 Å", "O2": "1 Ge at 1.76 Å and 2 Al at 1.88 Å", "O3": "1 Ge at 1.75 Å and 2 Al at 1.87 and 1.90 Å", "F": "2 Al at 1.82 and 1.83 Å (147° apart)"}, "shortest_distances_of_other_pairs_Å": {"Al–Al": 2.87, "Al–Ge": 3.24}, "lowest_mixture_of_other_formulas": [{"formula": "Al2GeO5", "space_group": "P-1", "share_of_atoms": 0.593, "formation_energy_eV_per_atom": -2.762, "structure_is_by_analogy": true}, {"formula": "AlF3", "space_group": "R-3c", "share_of_atoms": 0.296, "formation_energy_eV_per_atom": -3.87, "structure_is_from": "the Materials Project"}, {"formula": "GeO2", "space_group": "P4_2/mnm", "share_of_atoms": 0.111, "formation_energy_eV_per_atom": -1.818, "structure_is_from": "the Materials Project"}], "energy_above_that_mixture_meV_per_atom": -54}, "measured": ["Measured at 302 K: a = 8.985 Å, b = 8.521 Å and c = 4.755 Å (Mathews et al., Zeitschrift für Kristallographie - New Crystal Structures 218, 276, 2003; COD 8100419). The relaxed volume is 0.2% larger. In the measured cell, the relaxed fractional coordinates put every atom within 0.04 Å of its measured place.", "Measured: volume 10.11 Å³/atom (302 K, diffraction)."], "structure": {"cell": {"a": 8.988, "b": 8.529, "c": 4.758}, "sites": [["Al", "8d", 0.131, 0.082, 0.093], ["Ge", "4c", 0.4399, 0.25, 0.9003], ["O", "4c", 0.0345, 0.25, 0.2786], ["O", "4c", 0.2462, 0.25, 0.9563], ["O", "8d", 0.0088, 0.5838, 0.2063], ["F", "8d", 0.249, 0.5534, 0.8959]], "relaxed_in": "r²SCAN", "before_relaxation": {"source": "a measured one from the Crystallography Open Database", "space_group": "Pnma", "cell": {"a": 8.985, "b": 8.521, "c": 4.755}, "sites": [["Al", "8d", 0.1326, 0.0817, 0.092], ["Ge", "4c", 0.4389, 0.25, 0.9009], ["O", "4c", 0.0373, 0.25, 0.2772], ["O", "4c", 0.248, 0.25, 0.9517], ["O", "8d", 0.0082, 0.5814, 0.2067], ["F", "8d", 0.2468, 0.554, 0.9019]]}}, "notes_on_the_results": {"notes": ["Through its 4 O and 2 F, Al shares edges with 2 Al, and corners with 2 Al (Al–F–Al 147°) and 4 Ge. Through its 4 O, Ge shares corners with 8 Al.", "The relaxed crystal is itself among the listed phases, one from the Materials Project, and the Materials Project or the COD lists a sample in its space group.", "No moments survive from a start with parallel spins.", "The band gap is direct, at Γ."]}, "run_times": {"relaxation_and_ground_state": ["The learned potential PET-MAD, first guess at the structure, which DFT may not use (36 atoms): 13 s on 4 vCPUs (AMD EPYC).", "r²SCAN single point (36 atoms, 24 k-points, spin-polarised): 14 s on 4 vCPUs (AMD EPYC).", "r²SCAN single point (36 atoms, 108 k-points): 9 s on 16 vCPUs (AMD EPYC).", "r²SCAN relaxation (36 atoms, 24 k-points, 5 steps): 9 s on 16 vCPUs (AMD EPYC).", "r²SCAN single point with band energies (36 atoms, 24 k-points, bands at 52 k-points): 11 s on 16 vCPUs (AMD EPYC).", "r²SCAN single point with band energies (36 atoms, 24 k-points, bands at 4 k-points): 16 s on 4 vCPUs (AMD EPYC).", "Together these used 11 vCPU-minutes."]}}